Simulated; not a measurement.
{"step": "Hacac* → acac* + H*", "abbreviations": {"Hacac": "acetylacetone (enol), C5H8O2", "acac": "acetylacetonate, C5H7O2"}, "face": "Al₃Sc(111)", "about": "Part of a network of reactions for the thermal atomic layer deposition of Al3Sc on itself. The slab was cut from the crystal at rev-vdW-DF2's lattice (a = 4.094 Å), and is 7.3 Å thick, with its lowest 50% of atoms held and Al and Sc outermost. In rev-vdW-DF2 it had the lowest surface energy of 9 endings of 5 low-index faces that aren't polar, each in its smallest cell, at chemical potentials midway between those of the film's equilibria with its two neighbouring solids. In rev-vdW-DF2's tests of this slab with Cl, CO and an adatom, a finer k-mesh than the energies' moved an energy of adsorption by up to 0.03 eV (2.3%), a wider cell (where the site was the same) by 0.04 eV (2.8%), and more held layers by 0.11 eV (7.6%), where the percentages are of those energies' mean size.", "method": "Plane-wave PAW DFT in our DFT code. rev-vdW-DF2 made the structures and vibrations, from starts that learned potentials proposed, and r²SCAN+rVV10, optB88-vdW and RPBE are single points on those structures. optB88-vdW is close kin to rev-vdW-DF2, so their agreement shows little, and RPBE has no dispersion, so it binds large fragments too weakly. A star marks what is adsorbed. Each fragment is alone in its cell on a clean face, where a film that grows is crowded and rough. Energies are electronic, with no zero-point energy unless they say so. The slab is Al48Sc16, with its lowest 32 atoms held, in a cell of 1.16 nm² by 25 Å, with a dipole correction. Its k-mesh is 2×2 shifted for structures and 3×3 shifted for energies, which are extrapolated from a Gaussian smearing of 0.2 eV. Each energy had a search for lower electronic states. rev-vdW-DF2's also tested for a magnet, and the other methods have spin only where it found one. Wavenumbers are with the slab held still, so by the reduced mass the stretch of a bond to one of its atoms is too low, by up to about half where that atom is much the lighter. Reactants and products are each at their lowest found, and apart, from runs that aren't among those timed here. Free molecules and solids were relaxed in rev-vdW-DF2 too, in cells and meshes of their own, and each method has one cutoff for them and the slab. Atoms count as bonded within 1.22 times the sum of their covalent radii plus 0.1 Å, and hollows of different stacking aren't told apart.", "search": "The learned potential PET-MAD began 18 scans and 40 guesses with the bonds half made, and refined the lowest, which it also tried at 24 other places. Another learned potential climbed from 32 copies of the lowest tops. DFT tried 3 of the lowest paths, and a lower one may exist. Moves between sites and conformers are taken to be faster than the step. One calculator jumped between all these structures, which is the likely cause of any warning on its trajectory's energy.", "known_errors": ["Against 15 barriers of small molecules on Ru, Rh, Ir and NiAl, derived from measurements (three are those of functionals that match molecular beams, one of them RPBE), the mean absolute error was 0.41 eV (46% of the mean size) in rev-vdW-DF2, 0.50 (55%) in r²SCAN+rVV10, 0.35 (39%) in optB88-vdW and 0.16 (18%) in RPBE. On average rev-vdW-DF2 put the 7 from the gas 0.56 eV (77%) too low, the 5 splittings on the surface 0.29 eV (31%) too low and the 3 recombinations 0.28 eV (22%) too high. In rev-vdW-DF2, 29 differences between them of over 0.2 eV (0.87 on average) were 58% off, and 86% had the right sign. So rev-vdW-DF2 missed our pass mark (0.2 eV and 25%, with differences under 50% off and 85% right in sign). RPBE met it. Trends between faces are barely tested. No measured case had a halogen, a precursor or a large ligand, or was on Mo or a silicide.", "A random 162 steps were searched again on PET-MAD alone, about three times as hard and from another seed. In rev-vdW-DF2 its top was over 0.1 eV lower (about 14% of a typical barrier) in 24, and that much higher in 11. Only 10 of the lower ones were converged saddles that lead to the products, and those were at most 0.5 eV lower.", "As a test of the program alone, VASP made r²SCAN+rVV10 single points on the same structures for 1099 steps of smaller fragments without spin. Its barriers differed from our DFT code's by a mean 0.004 eV (0.6% of their mean size), and by at most 0.03."], "outcome": "The top is a saddle that was converged on DFT's forces, with a negative curvature along its mode. DFT relaxations from its two sides gave the structures before and after it. Those could stop at 0.05 eV/Å, so either may be a shelf and no true minimum.", "top_above_the_reactants_eV": {"rev-vdW-DF2": 0.43, "r²SCAN+rVV10": 0.46, "optB88-vdW": 0.49, "RPBE": 0.57, "range": "0.14 eV, 29% of their mean size (0.06 eV without RPBE)"}, "top_above_the_free_molecule_eV": {"rev-vdW-DF2": -1.21, "r²SCAN+rVV10": -1.32, "optB88-vdW": -1.32, "RPBE": 0.4, "range": "1.72 eV, 162% of their mean size (0.11 eV without RPBE)", "signs": "differ, but only by RPBE's"}, "reaction_energy_eV": {"rev-vdW-DF2": -1.18, "r²SCAN+rVV10": -1.23, "optB88-vdW": -1.21, "RPBE": -1.24, "range": "0.06 eV, 5% of their mean size (0.05 eV without RPBE)", "signs": "agree"}, "rates": {"about": "By transition-state theory, at kT/h over the highest in free energy of the top and the two sides, with no tunnelling, diffusion or count of equivalent paths. Where two fragments meet, a constant is per site, and is to be multiplied by both coverages. The adsorbate's atoms vibrate harmonically on a rigid slab, with imaginary modes and those under 50 cm⁻¹ raised to that, which understates the entropy of what is loosely bound.", "°C": [200, 300, 400], "forward": {"rev-vdW-DF2_zero_point_change_to_the_top_eV": -0.18, "rev-vdW-DF2_prefactor_over_the_top_at_300_°C_per_s": "2.0e+12", "log10_rate_constant_per_s": {"rev-vdW-DF2": [9.6, 10.1, 10.4], "r²SCAN+rVV10": [9.3, 9.8, 10.2], "optB88-vdW": [9.0, 9.6, 10.0], "RPBE": [8.1, 8.9, 9.4], "range": [1.5, 1.2, 1.0], "range_without_RPBE": [0.6, 0.5, 0.4]}}, "backward": {"rev-vdW-DF2_zero_point_change_to_the_top_eV": -0.07, "rev-vdW-DF2_prefactor_over_the_top_at_300_°C_per_s": "1.3e+12", "log10_rate_constant_per_s": {"rev-vdW-DF2": [-4.4, -1.5, 0.6], "r²SCAN+rVV10": [-5.3, -2.2, 0.0], "optB88-vdW": [-5.3, -2.2, 0.0], "RPBE": [-6.4, -3.2, -0.8], "range": [2.0, 1.7, 1.4], "range_without_RPBE": [0.9, 0.7, 0.6]}}, "from_the_gas": {"about": "Of an ideal gas that is trapped at every collision, and then either leaves or takes this step, on 15 sites a nm².", "collisions_per_site_and_s_at_10_Pa": [8100.0, 7300.0, 6800.0], "log10_chance_per_collision": {"rev-vdW-DF2": [0.0, 0.0, 0.0], "r²SCAN+rVV10": [0.0, 0.0, 0.0], "optB88-vdW": [0.0, 0.0, 0.0], "RPBE": [-9.0, -8.5, -8.0], "range": [9.0, 8.5, 8.0], "range_without_RPBE": [0.0, 0.0, 0.0]}}}, "in_rev-vdW-DF2": {"apart": {"Hacac*": "O to 1 Al and 1 Sc; C to 1 Al; O to 1 Sc", "acac*": "O to 1 Al and 1 Sc (×2)", "H*": "H to 2 Al and 1 Sc"}, "along_the_path": {"before": {"eV_against_the_top_on_the_structures_mesh": -0.37, "parting_O14–H15_Å": 0.99, "bonded": "C to 1 Al; O to 1 Al and 1 Sc; O to 1 Sc"}, "top": {"eV_against_the_top_on_the_structures_mesh": 0.0, "parting_O14–H15_Å": 1.3, "bonded": "C to 1 Al; O to 1 Al and 1 Sc; O to 1 Sc; H to 1 Sc"}, "after": {"eV_against_the_top_on_the_structures_mesh": -1.08, "parting_O14–H15_Å": 2.38, "bonded": "C to 1 Al (×2); O to 1 Al and 1 Sc; O to 1 Sc; H to 2 Al and 1 Sc"}}, "at_the_top": {"bonds_to_the_slab_Å": {"C5–Al(s)": [2.1], "O6–Al(s)": [1.86], "O6–Sc(s)": [2.14], "O14–Sc(s)": [2.2], "H15–Sc(s)": [2.1]}, "own_bonds_Å": {"C1–C5": 1.53, "C5–O6": 1.48, "C5–C7": 1.5, "C7–C9": 1.37, "C9–C10": 1.5, "C9–O14": 1.36}, "bader_charge_e": -2.28, "bader_charges_e": {"C1": 0.02, "C5": -0.13, "O6": -1.32, "C7": -0.15, "C9": 0.48, "C10": 0.03, "O14": -1.11}, "work_function_eV": {"clean": 4.43, "with_it": 3.97}, "d_band_centre_of_the_bonded_atoms_when_clean_eV": 1.95, "largest_move_of_a_slab_atom_Å": 0.26, "wavenumbers_cm-1": "1363i 77 98 137 153 174 199 228 240 261 266 304 398 426 508 518 560 578 688 758 798 892 922 992 1000 1014 1049 1135 1143 1232 1287 1350 1352 1407 1412 1417 1422 1547 2881 2923 2944 2976 2994 3020 3030", "structure_Å": "C1 0.00 0.00 2.79; H2 0.30 -0.58 3.69; H3 -0.16 1.05 3.09; H4 -0.97 -0.38 2.44; C5 1.07 -0.10 1.71; O6 1.17 -1.52 1.31; C7 2.39 0.35 2.26; H8 3.00 -0.41 2.75; C9 2.75 1.66 2.47; C10 3.92 2.06 3.31; H11 4.56 1.21 3.54; H12 3.55 2.51 4.25; H13 4.52 2.83 2.79; O14 2.04 2.72 2.00; H15 0.96 2.51 1.29; Al(s) 0.71 0.86 -0.12; Sc(s) -0.47 -1.80 -0.03; Al(s) 2.44 -1.93 0.02; Sc(s) 2.34 3.26 -0.11"}}, "notes": ["No barrier was sought between the gas and its adsorbed state."], "run_times": ["a search for a fragment's poses with the learned potential PET-MAD (79 atoms): 1,535 s on 16 vCPUs (Intel Xeon).", "a search for a step's saddles with the learned potential PET-MAD (79 atoms): 952 s on 16 vCPUs (AMD EPYC).", "rev-vdW-DF2 search for a saddle and its ends in our DFT code, with the learned potential PET-MAD choosing the steps (79 atoms): 1,058 s on 16 vCPUs (Intel Xeon).", "rev-vdW-DF2 relaxation of a slab in our DFT code (64 atoms): 17 s on 16 vCPUs (AMD EPYC).", "rev-vdW-DF2 single point on a slab in our DFT code, with a search for lower electronic states, 3 runs (64 to 79 atoms): 14 to 197 s each on 16 vCPUs (AMD EPYC, Intel Xeon).", "r²SCAN+rVV10 single point on a slab in our DFT code, with a search for lower electronic states, 2 runs (64 to 79 atoms): 59 to 83 s each on 16 vCPUs (AMD EPYC).", "optB88-vdW single point on a slab in our DFT code, with a search for lower electronic states, 2 runs (64 to 79 atoms): 23 to 28 s each on 16 vCPUs (AMD EPYC).", "RPBE single point on a slab in our DFT code, with a search for lower electronic states, 2 runs (64 to 79 atoms): 12 to 26 s each on 16 vCPUs (AMD EPYC).", "searches for saddles and their ends with a learned potential, and not DFT (79 atoms): 19 s on one shared H100.", "rev-vdW-DF2 force constants of an adsorbate by finite differences in our DFT code, 3 runs (79 atoms): 276 to 974 s each on 16 vCPUs (AMD EPYC, Intel Xeon)."]}